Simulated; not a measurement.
{"formula": "Mg5AgGa4", "space_group": "P4/mmm", "property": "relaxed structure and formation energy", "method": {"name": "r²SCAN", "program": "dft", "known_error": "On alloys and other crystals with few anions or none in our tests, it missed measured formation enthalpies by 0.05 eV per atom and volumes by 1.5% on average. Its competing phases and elements may have used any of our builds. Put on one zero, their energies agreed within 0.13 meV per atom in nine of ten, but about one magnetic run in fifty ended in another state."}, "notes": ["A learned potential took the relaxation's first steps, and DFT finished it. No distortion of lower symmetry was looked for, except any that an order of spins or orbitals brings, so the crystal may be unstable against one.", "The hull is built from a list of measured and predicted phases of these elements, in the same method. Most of those were relaxed by a learned potential and then loosely by DFT, which in a few left the potential's cell as it was.", "In our tests the cohesive energies of 22 transition metals missed by 0.4 eV per atom on average, and a compound carries its elements' errors in proportion.", "The states at the Fermi level are averaged over about 0.1 eV.", "A label such as Mg1 counts that element's sites, in the structure's order.", "The formation energy is relative to hcp Mg, fcc Ag and α-Ga.", "Our list of phases has no other structure of this formula, so none was compared."], "values": {"formation_energy_eV_per_atom": -0.132, "energy_above_hull_meV_per_atom": 49, "cohesive_energy_eV_per_atom": 2.41, "band_gap_eV": 0.0, "states_at_fermi_level_per_eV_per_atom": 0.31, "unenhanced_sommerfeld_coefficient_mJ_per_K2_per_mol_of_atoms": 0.74, "density_g_per_cm3": 4.56, "volume_Å3_per_atom": 18.51, "magnetic_order": "none", "dimensions_of_bonding": 3, "is_polar": false, "nearest_neighbours_Å": {"Mg–Ag": 2.87, "Mg–Ga": 2.89}, "neighbours": {"Mg1": "8 Ga at 2.89 Å and 6 Mg (2 at 3.28 and 4 at 3.37 Å)", "Mg2": "8 Ga at 2.89 Å and 6 Mg (2 at 3.28 and 4 at 3.37 Å)", "Mg3": "4 Ag at 2.87 Å, 4 Ga at 2.89 Å and 6 Mg (1 at 3.18, 1 at 3.28 and 4 at 3.37 Å)", "Ag": "8 Mg at 2.87 Å, 2 Ga at 3.23 Å and 4 Ag at 3.37 Å", "Ga1": "8 Mg at 2.89 Å and 6 Ga (2 at 3.28 and 4 at 3.37 Å)", "Ga2": "8 Mg at 2.89 Å, 1 Ag at 3.23 Å and 5 Ga (1 at 3.28 and 4 at 3.37 Å)"}, "lowest_mixture_of_other_formulas": [{"formula": "MgGa", "space_group": "Cmcm", "share_of_atoms": 0.8, "formation_energy_eV_per_atom": -0.173, "structure_is_by_analogy": true}, {"formula": "MgAg", "space_group": "Pm-3m", "share_of_atoms": 0.2, "formation_energy_eV_per_atom": -0.211, "structure_is_from": "the Materials Project"}], "energy_above_that_mixture_meV_per_atom": 49}, "structure": {"cell": {"a": 3.37, "c": 16.304}, "sites": [["Mg", "1a", 0, 0, 0], ["Mg", "2g", 0, 0, 0.201], ["Mg", "2g", 0, 0, 0.4023], ["Ag", "1d", 0.5, 0.5, 0.5], ["Ga", "2h", 0.5, 0.5, 0.1005], ["Ga", "2h", 0.5, 0.5, 0.3018]], "relaxed_in": "r²SCAN", "before_relaxation": {"source": "a calculated one from the Alexandria database", "space_group": "P4/mmm", "cell": {"a": 3.442, "c": 16.224}, "sites": [["Mg", "1a", 0, 0, 0], ["Mg", "2g", 0, 0, 0.2033], ["Mg", "2g", 0, 0, 0.4028], ["Ag", "1d", 0.5, 0.5, 0.5], ["Ga", "2h", 0.5, 0.5, 0.1004], ["Ga", "2h", 0.5, 0.5, 0.3038]]}}, "notes_on_the_results": {"notes": ["The relaxed crystal is itself among the listed phases, one from Alexandria.", "No moments survive from a start with parallel spins."]}, "run_times": {"relaxation_and_ground_state": ["The learned potential PET-MAD, first guess at the structure, which DFT may not use (10 atoms): 14 s on 4 vCPUs (AMD EPYC).", "r²SCAN single point, 4 runs (10 atoms): from 9 s (50 k-points, spin-polarised) to 17 s (256 k-points, spin-polarised, light settings) on 4 vCPUs (AMD EPYC), summing to 50 s.", "r²SCAN relaxation (10 atoms, 256 k-points, 6 steps): 11 s on 16 vCPUs (AMD EPYC).", "r²SCAN single point with band energies (10 atoms, 256 k-points, bands at 141 k-points): 10 s on 16 vCPUs (Intel Xeon).", "Together these used 9.9 vCPU-minutes."]}}